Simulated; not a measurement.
{"formula": "Ti3O5F", "space_group": "P-1", "property": "orbital make-up of the electronic states", "method": {"name": "r²SCAN+U (U = 1.4 eV on Ti), with Löwdin's projections of the states", "program": "our DFT code", "known_error": "In our tests on eleven compounds of Cr to Ni, VASP's U, which acts on other orbitals than our DFT code's, gave the d states 1 to 9 points more of the valence edge, in one made the lowest empty state another band's, and moved the d states' centre up by up to 0.4 eV and the anion's p down by up to 0.6 in the five where those were compared, while another choice of orbitals often changes a share by 10 to 60% of itself."}, "notes": ["Our DFT code projects the states on free atoms' orbitals, made orthogonal by Löwdin's method, and our own script averages over energy, so counts and shares are approximate.", "A shell's centre is the mean energy of the middle 80% of its filled states, over all its element's atoms, and its marks are the means around their 10% and 90% points. Its count includes its share of the bonds, so a formally empty shell has one too.", "What a shell has below the lowest energy that is counted, as in the 2s bands of N, O and F, is left out, so its count can be short.", "Energies are from the valence-band top, and states are counted down to −12 eV. A shell may have gaps between its marks, so its centre is a mean and needn't be a level. Weight in a distant band can pull a mark far out, and the centre too.", "The U lowers the filled states of the shell that it acts on and raises the empty ones, so these figures depend on its size.", "The shares of the highest filled and the lowest empty state are means over any states that are degenerate with them. Those within 0.3 eV can differ, since a flatter band nearby can outweigh that state.", "The rest of the states lies in shells that aren't named, such as most elements' outer s, or in no orbital, as between the atoms. Most metals' empty p shells aren't projected on, so their neighbours' counts and shares take in part of that weight.", "The remaining notes are on the crystal's structure and ground state.", "The crystal's structure is within 0.1 Å of space group C2/m.", "r²SCAN+U can choose the wrong magnetic order, or give one to a crystal that really has none.", "A U can give moments to a compound with one d electron that really has none, as it does the metal SrVO₃, and VO₂, whose ions really pair.", "With a U, an order of the d orbitals can distort a crystal far more than it really does."], "caution": "The crystal's structure or ground state is in some doubt; see the notes after the results.", "values": {"filled_shells": {"Ti 3d": {"electrons_per_atom": 1.9, "centre_eV": -4.96, "lower_mark_eV": -7.1, "upper_mark_eV": -0.7}, "O 2p": {"electrons_per_atom": 4.9, "centre_eV": -4.7, "lower_mark_eV": -6.5, "upper_mark_eV": -3.1}, "F 2p": {"electrons_per_atom": 5.6, "centre_eV": -7.26, "lower_mark_eV": -8.2, "upper_mark_eV": -5.3}}, "shares_within_0.3_eV_of_the_valence_band_top_percent": {"Ti 3d": 87, "O 2p": 9, "F 2p": 3, "the rest": 1}, "shares_within_0.3_eV_of_the_conduction_band_bottom_percent": {"Ti 3d": 93, "O 2p": 5, "the rest": 2}, "shares_of_the_highest_filled_state_percent": {"Ti 3d": 81, "O 2p": 14, "F 2p": 4, "the rest": 1}, "shares_of_the_lowest_empty_state_percent": {"Ti 3d": 97, "O 2p": 3, "the rest": 1}, "other_spins_edge_below_the_valence_band_top_eV": 2.22, "other_spins_edge_above_the_conduction_band_bottom_eV": 0.06, "top_and_bottom_have_opposite_spins": false}, "structure": {"cell": {"a": 5.543, "b": 5.564, "c": 7.338, "alpha": 71.07, "beta": 70.71, "gamma": 70.85}, "sites": [["Ti", "1a", 0, 0, 0], ["Ti", "1b", 0, 0, 0.5], ["Ti", "2i", 0.3256, 0.329, 0.1569], ["Ti", "2i", 0.3528, 0.3539, 0.6772], ["O", "2i", 0.0266, 0.6246, 0.677], ["O", "2i", 0.2437, 0.2372, 0.9602], ["O", "2i", 0.3029, 0.6944, 0.0007], ["O", "2i", 0.3641, 0.9751, 0.3276], ["O", "2i", 0.435, 0.4325, 0.3747], ["F", "2i", 0.1135, 0.1072, 0.6953]], "relaxed_in": "r²SCAN+U (U = 1.4 eV on Ti)", "starting_structure": "a calculated one from the Alexandria database"}, "ground_state": {"method": "r²SCAN+U", "program": "our DFT code", "energy_above_hull_meV_per_atom": 20, "magnetic_order": "ferromagnetic", "kind_of_order_is_decided_in_this_method": false}, "notes_on_the_results": {"notes": ["The remaining notes are on the crystal's structure and ground state.", "The crystal's relaxation began in space group C2/m with 18 atoms in the primitive cell, and didn't keep that symmetry.", "The crystal lies 20 meV per atom above another structure of this formula, one built by analogy with a form of V₃O₅F, in space group Pmn2_1.", "The magnetic order is undecided, since the lowest states are too close to rank with confidence.", "The gap depends on the order: in r²SCAN+U and on the same k-points, another state, with opposed spins and no net moment, has a gap that is 0.15 eV wider.", "The electrons with a U may settle in several states, and this is the lowest that a search found in this cell."]}, "run_times": {"this_property": ["Our DFT code, r²SCAN+U single point with density of states (18 atoms, 180 k-points, 1,089-point k-mesh for the density of states, spin-polarised): 2.4 min on 16 vCPUs (AMD EPYC)."]}}